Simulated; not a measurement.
{"formula": "YAg2", "space_group": "Imma", "property": "relaxed structure and formation energy", "method": {"name": "r²SCAN", "program": "dft", "known_error": "On alloys and other crystals with few anions or none in our tests, it missed measured formation enthalpies by 0.05 eV per atom and volumes by 1.5% on average. Its competing phases and elements may have used any of our builds. Put on one zero, their energies agreed within 0.13 meV per atom in nine of ten, but about one magnetic run in fifty ended in another state."}, "notes": ["A learned potential took the relaxation's first steps, and DFT finished it. No distortion of lower symmetry was looked for, except any that an order of spins or orbitals brings, so the crystal may be unstable against one.", "The hull is built from a list of measured and predicted phases of these elements, in the same method. Most of those were relaxed by a learned potential and then loosely by DFT, which in a few left the potential's cell as it was.", "In our tests the cohesive energies of 22 transition metals missed by 0.4 eV per atom on average, and a compound carries its elements' errors in proportion.", "The states at the Fermi level are averaged over about 0.1 eV.", "The formation energy is relative to hcp Y (ferromagnetic in r²SCAN, unlike the real metal; the moments lower that metal by about 40 meV per Y atom) and fcc Ag."], "values": {"formation_energy_eV_per_atom": -0.27, "energy_above_hull_meV_per_atom": 45, "cohesive_energy_eV_per_atom": 3.56, "band_gap_eV": 0.0, "states_at_fermi_level_per_eV_per_atom": 0.66, "unenhanced_sommerfeld_coefficient_mJ_per_K2_per_mol_of_atoms": 1.54, "density_g_per_cm3": 7.69, "volume_Å3_per_atom": 21.92, "magnetic_order": "none", "dimensions_of_bonding": 3, "is_polar": false, "nearest_neighbours_Å": {"Ag–Ag": 2.71, "Y–Ag": 3.1}, "neighbours": {"Y": "12 Ag at 3.10 to 3.34 Å and 2 Y at 3.54 Å", "Ag": "4 Ag (1 at 2.71, 2 at 2.72 and 1 at 2.91 Å) and 6 Y at 3.10 to 3.34 Å"}, "lowest_mixture_of_other_formulas": [{"formula": "Y7Ag10", "space_group": "Cmce", "share_of_atoms": 0.601, "formation_energy_eV_per_atom": -0.311, "structure_is_by_analogy": true}, {"formula": "Y14Ag51", "space_group": "P-6", "share_of_atoms": 0.399, "formation_energy_eV_per_atom": -0.239, "structure_is_from": "the Materials Project"}], "energy_above_that_mixture_meV_per_atom": 12}, "measured": ["Measured on YAg2 (I4/mmm): formation enthalpy -79.8 kJ/mol, or -0.2757 eV/atom (high-temperature direct synthesis calorimetry).", "Measured on YAg2 (I4/mmm): formation enthalpy -79.8 kJ/mol (high-temperature direct synthesis calorimetry)."], "structure": {"cell": {"a": 4.722, "b": 6.952, "c": 8.014}, "sites": [["Y", "4e", 0, 0.25, 0.0409], ["Ag", "8h", 0, 0.0409, 0.6656]], "relaxed_in": "r²SCAN", "before_relaxation": {"source": "a calculated one from the Alexandria database", "space_group": "Imma", "cell": {"a": 4.718, "b": 6.894, "c": 8.257}, "sites": [["Y", "4e", 0, 0.25, 0.0371], ["Ag", "8h", 0, 0.0359, 0.6642]]}}, "notes_on_the_results": {"notes": ["The crystal lies 45 meV per atom above another structure of this formula, one from the Materials Project in space group I4/mmm. That structure has a formation energy of −0.315 eV per atom and 21.3 Å³ per atom, and is listed with 3 atoms in its primitive cell. On its own mesh of k-points, that structure's gap is zero in r²SCAN. The Materials Project or the COD lists a sample in that space group.", "The relaxed crystal is itself among the listed phases, one built by analogy with a form of NdAg₂.", "No lower state came from starting with parallel or opposed spins."]}, "run_times": {"relaxation_and_ground_state": ["The learned potential PET-MAD, first guess at the structure, which DFT may not use (6 atoms): 13 s on 4 vCPUs (AMD EPYC).", "r²SCAN single point, 10 runs: from 7 s (6 atoms, 288 k-points, light settings) to 39 s (12 atoms, 144 k-points, spin-polarised, light settings) on 4 vCPUs (Intel Xeon), summing to 3.5 min.", "r²SCAN single point, 2 runs (12 atoms, 144 k-points, spin-polarised, light settings): 10 to 16 s each on 16 vCPUs.", "r²SCAN relaxation (6 atoms, 288 k-points, 6 steps): 22 s on 4 vCPUs (Intel Xeon).", "r²SCAN relaxation (6 atoms, 720 k-points, 6 steps): 19 s on 16 vCPUs (Intel Xeon).", "r²SCAN single point with band energies (6 atoms, 360 k-points, bands at 249 k-points): 13 s on 16 vCPUs (Intel Xeon).", "Together these used 32 vCPU-minutes."]}}